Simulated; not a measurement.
{"material": "amorphous SiO₂/largely crystalline HfO₂ with an oxide layer of Ga, at 3.6×10¹⁴ cations/cm²", "family": "thinner and thicker dipole layers between amorphous silica and largely crystalline hafnia", "design": {"dopant": "Ga", "codopant": null, "share": 50, "cations": 4}, "added_cations_1e14_per_cm2": {"Ga": 3.63}, "method": "Learned potentials made this structure. NEP89 quenched the two films, and PET-MAD relaxed them, and then, with every mass set to 25 u, melted the middle of the stack at 5000 K, held it at 3200 K for 4.5 ps, cooled it to 1400 K in 9 ps and then to 100 K, and relaxed it. r²SCAN in our DFT code at 500 eV (PAW, Γ point, dipole correction) then relaxed it for up to 12 steps, towards 0.12 eV/Å. Atoms tagged 0 stayed where the potentials put them, and those tagged 2 moved as one body. The undoped stacks' and crystalline oxides' values were calculated beforehand in our DFT code, with the same PAW files. A threshold shift is the vacuum step of a blank, which is the same stack with a layer of HfO₂, less this stack's. The blank's layer has as many cations as this one. What HSE06 adds to the blank is taken from a blank with eight. No cell was tested for whether bonds still join the silica to the hafnia.", "check_against_measurements": {"summary": "At these doses this method failed its check, on La, Al and Y. With 4 cations their shifts from the blank were 0.165 V off (root mean square), where predicting no shift gives 0.166, and with 12 they were 0.37 V off, against 0.29. From the stack with no layer, which wasn't the check's zero, they were 0.05 and 0.20 V off. At both doses the three came out in the measured order, and differences between them were 0.04 and 0.31 V off, against 0.26 and 0.47 for predicting none. The measured values were interpolated or scaled from other doses. The other elements, and the gap, thickness and energy, are unchecked.", "properties": {}}, "limits": "There is no silicon channel, gate metal or fixed charge, and the layer was put at the interface by hand. The potentials have no explicit long-range electrostatics. PET-MAD's energies favour large dipoles more than r²SCAN's do, so it probably exaggerates differences between layers. The slab's free faces can set its gap. The melt's height is fixed by an assumed volume for each oxide, which the added thickness mostly repeats.", "zero_of_the_shifts": "The blank only adds HfO₂ to HfO₂, which should shift nothing, yet its vacuum step lies 0.21 ± 0.05 V from that of the stack with no layer, for an unknown cause. So the zero of these shifts is unsure by about that much, and those from the blank were mostly more negative than the measured ones.", "cells": 126, "threshold_shift_V": {"mean": 0.1, "standard_error": 0.074}, "added_thickness_angstrom": {"mean": 1.097, "standard_error": 0.025}, "slab_gap_r2SCAN_plus_HSE06_opening_eV": {"mean": 4.979, "standard_error": 0.043}, "energy_per_cation_from_crystalline_oxide_eV": {"mean": 0.367, "standard_error": 0.056}, "single_cells_shifts_V": [0.25, -0.77, 1.08, 0.46, 0.93, 0.17, 0.27, 0.51, -0.29, 1.41, 0.01, 1.19, 0.07, -0.22, -0.0, 1.02, 0.3, -0.58, 0.96, 0.39, -1.83, 0.01, -0.65, 0.8, -1.25, 1.63, 0.59, -1.91, 0.46, -0.69, -0.11, 0.02, 0.46, -1.07, -0.38, -0.39, 0.84, 0.54, 0.07, 0.96, 0.08, -1.35, -0.28, 1.03, 0.91, -1.5, -0.95, 0.24, 1.25, -0.88, -0.99, 0.76, 0.54, 0.76, -0.21, -1.36, 0.43, 1.05, 0.29, 1.02, -0.61, 0.9, -0.82, -1.14, -0.3, 1.13, -0.57, -0.03, -1.71, 0.78, 0.55, -0.04, -1.1, -0.13, 1.54, 1.15, 0.12, -0.93, 1.34, 0.45, 0.87, 0.05, -1.17, 1.31, -0.03, -0.09, 0.48, -0.44, 1.26, -1.26, 0.67, -0.91, 1.91, 1.17, -0.55, 0.47, -2.07, 0.31, 0.11, -0.2, 0.34, -0.28, -0.27, -0.08, 0.63, -0.22, 0.41, -0.53, 0.54, 0.04, -1.2, 0.5, 0.44, 0.59, -0.81, 0.74, 0.75, -1.29, 0.57, 0.21, -0.07, 0.48, 0.41, 0.68, 1.31, 0.17], "report": "Means over 126 cells, each ± its standard error. Learned potentials melted, quenched and relaxed them, and r²SCAN relaxed their middles further.\nLeft out: 2 because the gap was under 0.2 eV.\nThreshold shift from the blank: +0.10 ± 0.07 V. Single cells scatter by 0.83 V, with quartiles of −0.38, +0.19 and +0.68 V.\nThat is a dipole of +0.07 ± 0.05 D for each added cation, counted positive where the hafnia's side is positive.\nFrom the stack with no layer, the shift would be +0.31 ± 0.07 V. At this dose that zero came nearer the measurements, on the three elements that were compared.\nFormal ionic charges on the same atoms, with no electronic screening, would give −0.09 ± 0.31 V from the blank.\nIn 4 of the cells, HSE06 at fixed atoms moves the shift by −0.02 ± 0.02 V. That isn't included.\nNo measured shift was compared for Ga.\nGa: effective coordination number 4.0, with Ga–O bonds of 1.86 Å. Of its oxygens, 41% also bind Si and 67% Hf. Its depths have a standard deviation of 1.8 Å.\nAgainst the stack with no layer, Si–O–Si bridges change by −1.8 ± 0.2 a cell, and oxygens on just one Si by +3.6 ± 0.3. Against the blank, whose HfO₂ itself opens about two bridges, they change by −0.2 ± 0.2 and +0.5 ± 0.4.\nThickness added to the stack with no layer: +1.10 ± 0.02 Å. The melt was held 1.02 Å taller, by an assumed 28.0 Å³ for each added cation with its oxygen, so this thickness mostly repeats an input.\nGap of the whole slab: 4.98 ± 0.04 eV, against 5.13 in the blank. It is r²SCAN's mean of 3.90 eV, plus the 1.08 eV that HSE06 adds in 4 of the cells.\nIn r²SCAN the highest filled state lies 95% on O, with 30% in the two unmelted outer layers. In r²SCAN the lowest empty state lies 46% on O, 40% on Hf, 11% on Ga, with 44% in the two unmelted outer layers. A state's shares are as our DFT code divides it among the atoms, and another division would give other shares.\nEnergy to take in a cation from Ga₂O₃ (space group 12, relaxed in r²SCAN in VASP): +0.37 ± 0.06 eV. It includes what the fast quench leaves in the glass.\nThe blank's layer has as many cations as this one. What HSE06 adds to the blank is taken from a blank with eight. No cell was tested for whether bonds still join the silica to the hafnia.\nr²SCAN's root mean square force on the melted atoms was 0.17 eV/Å before it relaxed them. The largest force left in a cell has a median of 0.10 eV/Å, and is at most 4.33.", "run_times": ["melt and quench of 2 cells with the learned potential PET-MAD, 64 runs (154 atoms): 1,950 to 4,652 s each on 4 vCPUs (AMD EPYC, Intel Xeon).", "r²SCAN relaxation in our DFT code, 128 runs (154 atoms): 86 to 663 s each on 16 vCPUs (AMD EPYC, Intel Xeon).", "HSE06 single point in our DFT code, 4 runs (154 atoms): 330 to 685 s each on 16 vCPUs (AMD EPYC, Intel Xeon)."]}